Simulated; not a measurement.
{"formula": "Ti6MnRu5", "space_group": "Immm", "property": "relaxed structure and formation energy", "method": {"name": "r²SCAN", "program": "dft", "known_error": "On alloys and other crystals with few anions or none in our tests, it missed measured formation enthalpies by 0.05 eV per atom and volumes by 1.5% on average. Its competing phases and elements may have used any of our builds. Put on one zero, their energies agreed within 0.13 meV per atom in nine of ten, but about one magnetic run in fifty ended in another state."}, "notes": ["A learned potential took the relaxation's first steps, and DFT finished it. No distortion of lower symmetry was looked for, except any that an order of spins or orbitals brings, so the crystal may be unstable against one.", "The hull is built from a list of measured and predicted phases of these elements, in the same method. Most of those were relaxed by a learned potential and then loosely by DFT, which in a few left the potential's cell as it was.", "In our tests the cohesive energies of 22 transition metals missed by 0.4 eV per atom on average, and a compound carries its elements' errors in proportion.", "The states at the Fermi level are averaged over about 0.1 eV.", "A label such as Ti1 counts that element's sites, in the structure's order.", "The formation energy is relative to ω-Ti (lower in r²SCAN than its usual form), antiferromagnetic δ-Mn (lower in r²SCAN than its usual form) and hcp Ru.", "Our list of phases has no other structure of this formula, so none was compared."], "values": {"formation_energy_eV_per_atom": -0.727, "energy_above_hull_meV_per_atom": 0, "cohesive_energy_eV_per_atom": 5.96, "band_gap_eV": 0.0, "states_at_fermi_level_per_eV_per_atom": 0.24, "unenhanced_sommerfeld_coefficient_mJ_per_K2_per_mol_of_atoms": 0.58, "density_g_per_cm3": 8.27, "volume_Å3_per_atom": 14.19, "magnetic_order": "none", "dimensions_of_bonding": 3, "is_polar": false, "nearest_neighbours_Å": {"Ti–Mn": 2.6, "Ti–Ru": 2.62}, "neighbours": {"Ti1": "6 Ru (2 at 2.62 and 4 at 2.66 Å), 2 Mn at 2.62 Å and 6 Ti (1 at 2.98, 4 at 3.03 and 1 at 3.12 Å)", "Ti2": "1 Mn at 2.60 Å, 7 Ru at 2.62 to 2.68 Å and 6 Ti at 3.01 to 3.10 Å", "Mn": "8 Ti (4 at 2.60 and 4 at 2.62 Å) and 6 Ru at 3.05 Å", "Ru1": "8 Ti (4 at 2.62 and 4 at 2.66 Å), 2 Mn at 3.05 Å and 4 Ru at 3.05 Å", "Ru2": "8 Ti (2 at 2.62, 4 at 2.63 and 2 at 2.68 Å), 2 Mn at 3.05 Å and 4 Ru at 3.05 Å", "Ru3": "8 Ti (4 at 2.65 and 4 at 2.66 Å) and 6 Ru at 3.05 Å"}, "lowest_mixture_of_other_formulas": [{"formula": "TiRu", "space_group": "Pm-3m", "share_of_atoms": 0.5, "formation_energy_eV_per_atom": -0.839, "structure_is_from": "the Materials Project"}, {"formula": "Ti3MnRu2", "space_group": "P4/mmm", "share_of_atoms": 0.5, "formation_energy_eV_per_atom": -0.605, "structure_is_from": "OQMD"}], "energy_above_that_mixture_meV_per_atom": -5}, "structure": {"cell": {"a": 4.315, "b": 6.1, "c": 12.936}, "sites": [["Ti", "4g", 0, 0.2445, 0], ["Ti", "8l", 0, 0.253, 0.3359], ["Mn", "2b", 0, 0.5, 0.5], ["Ru", "2c", 0.5, 0.5, 0], ["Ru", "4i", 0, 0, 0.1665], ["Ru", "4j", 0.5, 0, 0.3332]], "relaxed_in": "r²SCAN", "before_relaxation": {"source": "a calculated one from the Alexandria database", "space_group": "Immm", "cell": {"a": 4.333, "b": 6.134, "c": 13.008}, "sites": [["Ti", "4g", 0, 0.2444, 0], ["Ti", "8l", 0, 0.2531, 0.336], ["Mn", "2b", 0, 0.5, 0.5], ["Ru", "2c", 0.5, 0.5, 0], ["Ru", "4i", 0, 0, 0.1666], ["Ru", "4j", 0.5, 0, 0.3333]]}}, "notes_on_the_results": {"notes": ["The relaxed crystal is itself among the listed phases, one from Alexandria.", "No lower state came from starting with parallel or opposed spins."]}, "run_times": {"relaxation_and_ground_state": ["The learned potential PET-OMat, first guess at the structure, which DFT may not use (12 atoms): 10 s on 4 vCPUs (AMD EPYC).", "r²SCAN single point, 11 runs: from 7 s (12 atoms, 243 k-points, light settings) to 4.2 min (24 atoms, 120 k-points, spin-polarised, light settings) on 4 vCPUs, summing to 6.7 min.", "r²SCAN single point, 5 runs (24 atoms, spin-polarised, light settings): from 32 s (240 k-points) to 2.1 min (144 k-points) on 16 vCPUs (AMD EPYC), summing to 6.6 min.", "r²SCAN relaxation, 2 runs (12 atoms): 18 s (240 k-points, 5 steps) and 76 s (192 k-points, spin-polarised, 8 steps) on 4 vCPUs (Intel Xeon 6975P-C).", "r²SCAN relaxation (12 atoms, 540 k-points, 4 steps): 4 s on one H100 GPU.", "r²SCAN relaxation (12 atoms, 192 k-points, spin-polarised, 8 steps): 54 s on 16 vCPUs (AMD EPYC).", "r²SCAN single point, 2 runs (12 atoms, spin-polarised, light settings): 99 s (240 k-points) and 2.2 min (288 k-points) on 4 vCPUs (Intel Xeon).", "r²SCAN single point (24 atoms, 120 k-points, spin-polarised, light settings): 1.9 min on one H100 GPU.", "r²SCAN single point with band energies (12 atoms, 243 k-points, bands at 220 k-points): 31 s on 4 vCPUs (AMD EPYC 9R45).", "Together these used 2.9 vCPU-hours and 1.9 min of an H100."]}}